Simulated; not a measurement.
{"material": "amorphous SiO₂/largely crystalline HfO₂ with an oxide layer of 75% Dy and 25% Ge", "family": "dipole layers between amorphous silica and largely crystalline hafnia", "design": {"dopant": "Ge", "codopant": "Dy", "share": 75}, "added_cations_1e14_per_cm2": {"Dy": 5.44, "Ge": 1.81}, "method": "Learned potentials made this structure. NEP89 quenched the two films, and PET-MAD relaxed them, and then, with every mass set to 25 u, melted the middle of the stack at 5000 K, held it at 3200 K for 4.5 ps, cooled it to 1400 K in 9 ps and then to 100 K, and relaxed it. r²SCAN in our DFT code at 500 eV (PAW, Γ point, dipole correction) then relaxed it for up to 12 steps, towards 0.12 eV/Å. Atoms tagged 0 stayed where the potentials put them, and those tagged 2 moved as one body. The undoped stacks' and crystalline oxides' values were calculated beforehand in our DFT code, with the same PAW files. A threshold shift is the vacuum step of a blank, which is the same stack with a layer of HfO₂, less this stack's. The learned potential is poor for open 4f shells, so it melted Y in place of Dy, and only the DFT relaxation tells the two apart. There Dy is trivalent, with its 4f electrons held in the core, so their levels are left out of the gap.", "check_against_measurements": "This method missed its check: for six elements, differences between mean shifts were 0.32 V off, where 0.25 was allowed and predicting no change gives 0.44. That supports a large change's direction, and not its size. The other quantities are unchecked. Measured with Dy alone, in other stacks: about −0.25 V from a 1 nm cap, of which an unknown share reached the interface (Van Elshocht et al., Journal of Vacuum Science and Technology B 27, 209, 2009). No measured shift was compared for Ge.", "limits": "There is no silicon channel, gate metal or fixed charge, and the layer was put at the interface by hand. The potentials have no explicit long-range electrostatics. PET-MAD's energies favour large dipoles more than r²SCAN's do, so it probably exaggerates differences between layers. The slab's free faces can set its gap. The melt's height is fixed by an assumed volume for each oxide, which the added thickness mostly repeats.", "note": "This is one small glass. Its step scatters from glass to glass by 0.6 to 1.2 V, depending on the layer, so only the mean of many is a prediction. A state's shares are as our DFT code divides it among the atoms, and another division would give other shares.", "caution": "Some of these results are doubtful; see the notes after them.", "zero_of_the_shifts": "The blank only adds HfO₂ to HfO₂, which should shift nothing, yet its vacuum step lies 0.26 ± 0.05 V from that of the stack with no layer, for an unknown cause. So the zero of these shifts is unsure by about that much, and those from the blank were mostly more negative than the measured ones.", "threshold_shift_of_all_cells_V": {"mean": -0.312, "standard_error": 0.073, "cells": 125, "mean_from_the_stack_with_no_layer": -0.043}, "r2SCAN": {"vacuum_step_hafnia_less_silica_eV": -1.733, "slab_gap_eV": 4.27, "highest_filled_state_shares": {"Si": 0.03, "O": 0.95, "Hf": 0.0, "Dy": 0.01, "Ge": 0.01}, "lowest_empty_state_shares": {"Si": 0.0, "O": 0.41, "Hf": 0.59, "Dy": 0.0, "Ge": 0.0}, "threshold_shift_V": 0.36, "largest_force_left_eV_per_angstrom": 0.244, "dopants": {"Dy": {"effective_coordination_number": 5.73, "oxygen_bond_angstrom": 2.312, "share_of_its_oxygens_on_Si": 0.58, "share_of_its_oxygens_on_Hf": 0.46}, "Ge": {"effective_coordination_number": 3.89, "oxygen_bond_angstrom": 1.741, "share_of_its_oxygens_on_Si": 0.62, "share_of_its_oxygens_on_Hf": 0.38}}, "Si_O_Si_bridges": 39, "oxygens_on_one_Si": 18, "O_O_bonds": 0}, "structure_from_the_learned_potentials": {"cell_angstrom": [10.5, 10.5, 29.0], "elements": "Si Si Si O Si O Si O O O O Si Si Si Si O O Si O Si Si O O Si O Si O O Si O O Si O Si O Si Si O Si Si Si O O O O O O O O Si O O O O Si O O O O O O O O O O O O O O O O O O Hf Hf O O O O O O O O O Hf O O O O O O O O Hf O O O Hf O Hf O O Hf O Hf Hf Hf O O O Hf O O Hf Hf O O Hf O O Hf Hf O O O Hf Hf O O Hf Hf O Hf O O O O Hf Hf O O Hf O O O O O O O O Dy O O Dy O O Dy O Dy O Dy O Ge Ge Dy", "tags": "101111000111011101011101101001101000010001110000010101001001000001010111211112112111222122212111221211221122222222112222112121111211212112121221111111111111111111111", "positions_angstrom": [[3.603, 8.499, 12.49], [4.583, 10.281, 6.094], [4.517, 6.24, 10.499], [0.597, 0.293, 11.127], [8.686, 0.121, 13.396], [8.032, 4.062, 10.096], [7.96, 3.932, 8.48], [3.571, 0.845, 5.337], [2.392, 4.998, 7.599], [2.596, 1.104, 12.363], [5.693, 6.958, 9.601], [8.137, 5.324, 11.163], [2.43, 1.911, 5.854], [6.308, 6.967, 15.691], [4.601, 3.111, 10.465], [2.904, 0.671, 9.753], [4.439, 0.126, 7.697], [2.237, 2.764, 12.212], [9.932, 1.533, 7.353], [0.178, 5.166, 15.067], [9.727, 10.107, 10.66], [4.293, 7.078, 11.921], [4.771, 2.489, 8.875], [2.198, 0.139, 11.079], [4.995, 4.694, 10.561], [3.667, 1.329, 8.499], [3.135, 6.392, 9.694], [2.744, 3.464, 5.425], [8.448, 7.494, 6.651], [8.993, 1.675, 13.033], [4.783, 7.251, 15.321], [3.612, 7.319, 6.382], [2.625, 3.4, 13.62], [7.721, 10.218, 5.913], [0.664, 5.128, 5.733], [2.115, 6.365, 8.43], [6.062, 6.389, 8.12], [0.672, 2.968, 11.844], [2.249, 4.91, 5.974], [8.604, 1.15, 8.207], [9.87, 1.815, 5.749], [3.0, 3.22, 10.868], [10.217, 8.708, 10.075], [8.932, 6.466, 10.297], [9.361, 3.34, 5.412], [0.924, 1.578, 5.284], [7.606, 2.42, 8.022], [9.434, 7.773, 7.929], [8.337, 8.736, 5.611], [9.92, 7.296, 9.37], [4.711, 6.505, 7.26], [5.31, 2.147, 11.516], [7.852, 10.403, 7.526], [8.731, 9.755, 11.921], [9.651, 4.77, 6.155], [9.295, 4.494, 7.728], [0.698, 6.378, 9.142], [6.132, 10.405, 5.568], [3.072, 6.178, 5.325], [2.704, 8.511, 13.844], [4.128, 8.732, 5.795], [7.008, 7.414, 7.345], [8.808, 6.131, 5.821], [6.715, 4.896, 8.11], [2.352, 7.602, 7.391], [4.922, 9.422, 12.678], [8.712, 0.802, 5.17], [2.655, 9.118, 11.32], [2.51, 1.845, 7.481], [8.976, 0.67, 9.699], [6.985, 6.19, 11.841], [0.392, 6.594, 14.337], [8.817, 1.672, 23.757], [3.346, 6.877, 19.645], [5.961, 8.774, 18.425], [2.142, 3.223, 17.85], [9.992, 10.381, 18.151], [8.787, 3.422, 21.802], [4.309, 3.947, 16.004], [2.118, 1.643, 19.863], [1.132, 8.658, 23.83], [2.15, 7.014, 17.87], [4.747, 5.21, 20.152], [1.07, 1.602, 16.133], [4.941, 5.16, 22.287], [8.82, 8.664, 23.766], [8.784, 10.411, 21.81], [4.901, 6.868, 18.227], [6.061, 3.413, 21.99], [3.571, 1.664, 23.769], [8.79, 6.922, 21.801], [4.694, 1.521, 20.172], [0.817, 6.916, 22.001], [3.187, 3.378, 19.716], [7.43, 1.903, 19.746], [9.928, 5.203, 20.118], [3.573, 8.655, 23.757], [7.531, 6.913, 23.383], [9.972, 8.696, 20.155], [10.197, 5.168, 22.288], [2.039, 10.383, 18.062], [7.0, 7.83, 16.913], [7.526, 3.417, 23.383], [3.538, 6.893, 21.809], [8.771, 6.945, 19.699], [0.867, 8.725, 18.353], [10.197, 8.663, 22.3], [3.532, 10.417, 21.812], [3.532, 3.404, 21.803], [3.571, 5.151, 23.763], [10.198, 1.665, 22.295], [1.13, 1.666, 23.825], [1.128, 5.166, 23.821], [7.528, 10.415, 23.391], [5.927, 1.576, 18.485], [7.541, 5.181, 19.232], [0.809, 3.415, 22.004], [2.282, 10.411, 23.4], [6.382, 8.661, 23.814], [0.81, 10.413, 22.017], [8.784, 3.416, 19.692], [5.782, 5.034, 18.345], [6.376, 5.164, 23.812], [9.792, 9.922, 14.36], [8.818, 5.172, 23.754], [2.639, 2.906, 15.607], [3.311, 10.398, 19.685], [2.196, 8.605, 19.903], [6.742, 2.998, 17.182], [2.28, 6.907, 23.394], [8.658, 10.431, 19.638], [3.501, 1.184, 15.004], [4.94, 1.665, 22.293], [7.443, 8.464, 19.735], [6.378, 1.67, 23.816], [10.362, 3.719, 14.424], [4.709, 8.677, 20.119], [4.949, 8.659, 22.29], [0.799, 1.6, 18.207], [6.056, 10.414, 22.006], [4.703, 10.401, 18.134], [2.281, 3.411, 23.392], [6.063, 6.91, 21.992], [0.991, 8.633, 16.198], [9.653, 5.534, 16.253], [1.647, 4.933, 15.83], [9.928, 1.62, 20.136], [7.402, 7.303, 14.514], [9.839, 7.283, 18.045], [2.209, 5.154, 19.741], [2.567, 7.041, 15.543], [7.144, 10.338, 13.753], [4.743, 3.332, 18.488], [9.405, 7.728, 15.718], [7.196, 10.442, 18.196], [6.477, 5.384, 16.237], [1.519, 10.345, 14.928], [8.938, 4.62, 12.388], [6.761, 8.176, 12.636], [6.342, 2.84, 14.28], [0.731, 5.114, 18.02], [9.964, 3.238, 18.141], [9.791, 3.205, 12.867], [6.01, 3.666, 15.703], [5.224, 1.141, 13.418]]}, "structure_after_r2SCAN": {"cell_angstrom": [10.5, 10.5, 29.0], "elements": "Si Si Si O Si O Si O O O O Si Si Si Si O O Si O Si Si O O Si O Si O O Si O O Si O Si O Si Si O Si Si Si O O O O O O O O Si O O O O Si O O O O O O O O O O O O O O O O O O Hf Hf O O O O O O O O O Hf O O O O O O O O Hf O O O Hf O Hf O O Hf O Hf Hf Hf O O O Hf O O Hf Hf O O Hf O O Hf Hf O O O Hf Hf O O Hf Hf O Hf O O O O Hf Hf O O Hf O O O O O O O O Dy O O Dy O O Dy O Dy O Dy O Ge Ge Dy", "tags": "101111000111011101011101101001101000010001110000010101001001000001010111211112112111222122212111221211221122222222112222112121111211212112121221111111111111111111111", "positions_angstrom": [[3.932, 8.624, 12.354], [4.583, 10.281, 6.094], [4.551, 6.25, 10.478], [0.676, 0.326, 10.999], [9.051, 0.085, 13.474], [8.063, 4.05, 10.097], [7.96, 3.932, 8.48], [3.571, 0.845, 5.337], [2.392, 4.998, 7.599], [2.59, 1.073, 12.422], [5.726, 6.965, 9.596], [8.206, 5.283, 11.184], [2.43, 1.911, 5.854], [7.177, 7.027, 15.464], [4.7, 3.112, 10.438], [2.985, 0.659, 9.776], [4.439, 0.126, 7.697], [2.384, 2.754, 12.216], [9.932, 1.533, 7.353], [0.808, 5.234, 14.972], [9.792, 10.117, 10.634], [4.397, 7.105, 11.891], [4.771, 2.489, 8.875], [2.258, 0.144, 11.084], [5.021, 4.707, 10.543], [3.667, 1.329, 8.499], [3.154, 6.406, 9.689], [2.744, 3.464, 5.425], [8.448, 7.494, 6.651], [9.334, 1.658, 13.145], [5.738, 7.413, 14.841], [3.612, 7.319, 6.382], [2.917, 3.416, 13.56], [7.721, 10.218, 5.913], [0.664, 5.128, 5.733], [2.115, 6.365, 8.43], [6.062, 6.389, 8.12], [0.839, 3.029, 11.859], [2.249, 4.91, 5.974], [8.604, 1.15, 8.207], [9.87, 1.815, 5.749], [3.114, 3.135, 10.849], [10.244, 8.703, 10.059], [8.927, 6.471, 10.305], [9.361, 3.34, 5.412], [0.924, 1.578, 5.284], [7.606, 2.42, 8.022], [9.434, 7.773, 7.929], [8.337, 8.736, 5.611], [9.921, 7.29, 9.37], [4.711, 6.505, 7.26], [5.5, 2.201, 11.464], [7.852, 10.403, 7.526], [8.923, 9.787, 11.98], [9.651, 4.77, 6.155], [9.295, 4.494, 7.728], [0.7, 6.371, 9.145], [6.132, 10.405, 5.568], [3.072, 6.178, 5.325], [3.298, 8.682, 13.838], [4.128, 8.732, 5.795], [7.008, 7.414, 7.345], [8.808, 6.131, 5.821], [6.715, 4.896, 8.11], [2.352, 7.602, 7.391], [5.285, 9.51, 12.358], [8.712, 0.802, 5.17], [2.761, 9.148, 11.364], [2.51, 1.845, 7.481], [8.966, 0.653, 9.703], [7.04, 6.096, 11.909], [1.133, 6.65, 14.237], [9.725, 1.762, 23.575], [4.223, 6.966, 19.451], [6.824, 8.872, 18.235], [2.968, 3.302, 17.71], [10.83, 10.46, 17.986], [9.694, 3.513, 21.621], [4.995, 4.056, 15.757], [2.995, 1.735, 19.734], [2.04, 8.748, 23.649], [3.001, 7.101, 17.66], [5.651, 5.327, 19.967], [1.762, 1.692, 16.032], [5.849, 5.25, 22.105], [9.728, 8.755, 23.585], [9.692, 10.502, 21.629], [5.746, 6.962, 18.005], [6.969, 3.504, 21.809], [4.479, 1.755, 23.587], [9.698, 7.013, 21.619], [5.581, 1.619, 19.976], [1.724, 7.007, 21.82], [4.056, 3.465, 19.54], [8.293, 2.028, 19.523], [10.812, 5.299, 19.939], [4.48, 8.746, 23.575], [8.438, 7.004, 23.201], [10.852, 8.796, 19.994], [11.105, 5.259, 22.106], [2.883, 10.495, 17.92], [7.819, 7.902, 16.704], [8.433, 3.508, 23.201], [4.446, 6.984, 21.627], [9.641, 7.036, 19.534], [1.727, 8.819, 18.179], [11.105, 8.754, 22.118], [4.439, 10.507, 21.63], [4.44, 3.495, 21.621], [4.478, 5.242, 23.581], [11.105, 1.756, 22.113], [2.038, 1.757, 23.643], [2.035, 5.256, 23.639], [8.436, 10.506, 23.209], [6.79, 1.673, 18.272], [8.417, 5.274, 19.027], [1.717, 3.506, 21.823], [3.19, 10.502, 23.218], [7.289, 8.752, 23.633], [1.718, 10.504, 21.835], [9.637, 3.528, 19.523], [6.651, 5.137, 18.155], [7.284, 5.255, 23.63], [10.283, 9.921, 14.312], [9.725, 5.263, 23.572], [3.305, 2.983, 15.491], [4.188, 10.493, 19.503], [3.087, 8.684, 19.715], [7.508, 3.063, 16.905], [3.188, 6.998, 23.212], [9.52, 10.511, 19.467], [4.129, 1.269, 14.804], [5.848, 1.756, 22.111], [8.314, 8.539, 19.53], [7.286, 1.761, 23.634], [10.708, 3.865, 14.373], [5.604, 8.773, 19.929], [5.856, 8.75, 22.108], [1.62, 1.69, 18.105], [6.964, 10.505, 21.824], [5.558, 10.495, 17.928], [3.189, 3.502, 23.21], [6.97, 7.0, 21.81], [1.753, 8.741, 16.048], [10.39, 5.676, 16.213], [2.301, 4.95, 15.68], [10.798, 1.706, 19.958], [8.305, 7.3, 14.328], [10.698, 7.401, 17.908], [3.096, 5.256, 19.568], [3.255, 7.121, 15.353], [7.534, 10.309, 13.946], [5.597, 3.448, 18.298], [10.162, 7.853, 15.572], [8.052, 10.531, 18.041], [7.197, 5.458, 16.03], [2.084, 10.485, 14.722], [9.086, 4.602, 12.368], [6.97, 8.069, 12.75], [6.959, 2.896, 14.05], [1.556, 5.215, 17.871], [10.809, 3.34, 17.987], [9.989, 3.253, 12.916], [6.691, 3.744, 15.473], [5.779, 1.159, 13.307]]}, "notes_on_the_results": {"known_limit": "Where our DFT code holds a lanthanide's 4f shell in the core, it uses pslibrary's PAW files with an added f projector. That projector was set by agreement with VASP, so a repeat in VASP isn't wholly independent. "}, "run_times": ["melt and quench of 2 cells with the learned potential PET-MAD, 64 runs (165 atoms): 2,456 to 5,057 s each on 4 vCPUs (AMD EPYC, Intel Xeon).", "r²SCAN relaxation in our DFT code, 128 runs (165 atoms): 150 to 1,393 s each on 16 vCPUs (AMD EPYC, Intel Xeon).", "HSE06 single point in our DFT code, 3 runs (165 atoms): 461 to 1,679 s each on 16 vCPUs (AMD EPYC, Intel Xeon)."]}